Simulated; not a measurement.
{"formula": "BaCuScS3", "space_group": "Cmcm", "property": "band gap under pressure", "method": {"name": "r²SCAN, from cells of slightly less and more volume with the shape and atoms relaxed, at 0 K", "program": "dft", "known_error": "In our tests of r²SCAN on nine mostly stiff crystals without moments, the gap's dE/d ln V was on average 1.0 eV from the measured one and its dE/dP 7 meV per GPa, though a soft crystal's error per GPa can be many times that."}, "notes": ["The remaining notes are on the crystal's structure and ground state.", "r²SCAN puts Cu's and Ag's filled d levels too high, so such a compound's gap is typically 0.6 to 1.1 eV too narrow, and can close."], "caution": "Some of these results are doubtful; see the notes after them.", "values": {"gap_slope_with_pressure_meV_per_GPa": -12.5, "gap_slope_with_log_volume_eV": 0.81, "least_direct_gap_slope_with_log_volume_eV": 0.08, "hydrostatic_bulk_modulus_GPa": 64.7}, "structure": {"cell": {"a": 3.894, "b": 13.443, "c": 9.805}, "sites": [["Ba", "4c", 0, 0.256, 0.25], ["Cu", "4c", 0, 0.5329, 0.25], ["Sc", "4a", 0, 0, 0], ["S", "4c", 0, 0.9375, 0.25], ["S", "8f", 0, 0.3732, 0.5544]], "relaxed_in": "r²SCAN", "starting_structure": "a calculated one from the Materials Project"}, "ground_state": {"method": "r²SCAN", "program": "dft", "energy_above_hull_meV_per_atom": 0, "band_gap_eV": 1.06, "magnetic_order": "none"}, "notes_on_the_results": {"notes": ["With 2% less and more volume (steps of 0.02 in ln V), and the shape and atoms relaxed, the pressure changes by +1.35 and −1.24 GPa, which is a bulk modulus of 64.7 GPa. Each 1% of volume changes a by 0.30%, b by 0.40% and c by 0.31%.", "The r²SCAN gap changes by −18 meV when squeezed and by +15 meV when stretched, so dE/d ln V is 0.81 eV and dE/dP is −12.5 meV per GPa.", "The least direct gap changes by −2 meV when squeezed and by +1 meV when stretched, so its dE/d ln V is 0.08 eV and its dE/dP is −1.2 meV per GPa.", "A slope of under 1 eV in the volume is within the method's error, so even its sign is unsure."]}, "run_times": {"this_property": ["r²SCAN relaxation in a fixed cell, 6 runs (12 atoms, 160 k-points): from 17 s (3 steps) to 45 s (5 steps) on 16 vCPUs, summing to 3.1 min.", "r²SCAN single point with band energies, 3 runs (12 atoms, 48 k-points, bands at 28 k-points): 9 s each on 4 vCPUs (AMD EPYC), summing to 27 s.", "Together these used 51 vCPU-minutes."]}}